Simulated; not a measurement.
{"material": "amorphous SiO₂/largely crystalline HfO₂ with an oxide layer of 75% P and 25% Pr", "family": "dipole layers between amorphous silica and largely crystalline hafnia", "design": {"dopant": "P", "codopant": "Pr", "share": 25}, "added_cations_1e14_per_cm2": {"P": 5.44, "Pr": 1.81}, "method": "Learned potentials made this structure. NEP89 quenched the two films, and PET-MAD relaxed them, and then, with every mass set to 25 u, melted the middle of the stack at 5000 K, held it at 3200 K for 4.5 ps, cooled it to 1400 K in 9 ps and then to 100 K, and relaxed it. r²SCAN in our DFT code at 500 eV (PAW, Γ point, dipole correction) then relaxed it for up to 12 steps, towards 0.12 eV/Å. Atoms tagged 0 stayed where the potentials put them, and those tagged 2 moved as one body. The undoped stacks' and crystalline oxides' values were calculated beforehand in our DFT code, with the same PAW files. A threshold shift is the vacuum step of a blank, which is the same stack with a layer of HfO₂, less this stack's. The learned potential is poor for open 4f shells, so it melted La in place of Pr, and only the DFT relaxation tells the two apart. There Pr is trivalent, with its 4f electrons held in the core, so their levels are left out of the gap. In trials with P alone, no chain of bonds joined the silica to the hafnia in 3 of 16 cells. The shift of such a cell is that of two separate faces with the oxide between them, and not of a bonded gate stack.", "check_against_measurements": "This method missed its check: for six elements, differences between mean shifts were 0.32 V off, where 0.25 was allowed and predicting no change gives 0.44. That supports a large change's direction, and not its size. The other quantities are unchecked. No measured shift was compared for P. No measured shift was compared for Pr.", "limits": "There is no silicon channel, gate metal or fixed charge, and the layer was put at the interface by hand. The potentials have no explicit long-range electrostatics. PET-MAD's energies favour large dipoles more than r²SCAN's do, so it probably exaggerates differences between layers. The slab's free faces can set its gap. The melt's height is fixed by an assumed volume for each oxide, which the added thickness mostly repeats.", "note": "This is one small glass. Its step scatters from glass to glass by 0.6 to 1.2 V, depending on the layer, so only the mean of many is a prediction. A state's shares are as our DFT code divides it among the atoms, and another division would give other shares.", "caution": "Some of these results are doubtful; see the notes after them.", "zero_of_the_shifts": "The blank only adds HfO₂ to HfO₂, which should shift nothing, yet its vacuum step lies 0.26 ± 0.05 V from that of the stack with no layer, for an unknown cause. So the zero of these shifts is unsure by about that much, and those from the blank were mostly more negative than the measured ones.", "threshold_shift_of_all_cells_V": {"mean": -0.481, "standard_error": 0.098, "cells": 127, "mean_from_the_stack_with_no_layer": -0.208}, "r2SCAN": {"vacuum_step_hafnia_less_silica_eV": -0.664, "slab_gap_eV": 4.463, "highest_filled_state_shares": {"O": 0.95, "Si": 0.0, "Hf": 0.05, "P": 0.0, "Pr": 0.0}, "lowest_empty_state_shares": {"O": 0.4, "Si": 0.0, "Hf": 0.6, "P": 0.0, "Pr": 0.0}, "threshold_shift_V": -1.26, "largest_force_left_eV_per_angstrom": 0.176, "dopants": {"P": {"effective_coordination_number": 3.94, "oxygen_bond_angstrom": 1.538, "share_of_its_oxygens_on_Si": 0.17, "share_of_its_oxygens_on_Hf": 0.61}, "Pr": {"effective_coordination_number": 5.84, "oxygen_bond_angstrom": 2.441, "share_of_its_oxygens_on_Si": 0.25, "share_of_its_oxygens_on_Hf": 0.42}}, "Si_O_Si_bridges": 45, "oxygens_on_one_Si": 6, "O_O_bonds": 0}, "structure_from_the_learned_potentials": {"cell_angstrom": [10.5, 10.5, 30.0], "elements": "O O O O O Si O Si O O O O Si O Si O Si O Si O O O O Si O Si Si Si O Si O O O Si O Si Si O Si Si O O Si O O Si O Si O O O O O O O Si Si O O O O Si O O O O O O Si O O Si O O O O Hf O Hf Hf Hf Hf O O O O O O O Hf O O O O O O Hf O Hf Hf O O O O O O Hf O O O O Hf O Hf O O O Hf O Hf O O O O Hf O O O O O Hf Hf Hf O O Hf Hf O O Hf O Hf Hf Hf P P O O O O O O O O O O O O O Pr Pr O P O O P O O P P", "tags": "11101000101010011001111111101001000111111101001000110011101000000100001011211122222121222121112122121111212211212121222222112212221211111211211211111111111111111111111111", "positions_angstrom": [[4.318, 1.154, 10.606], [2.505, 7.772, 9.888], [7.616, 5.642, 12.54], [7.817, 4.798, 7.965], [10.104, 1.8, 13.986], [1.522, 1.25, 6.215], [5.402, 3.393, 7.708], [4.64, 0.647, 6.346], [6.564, 7.957, 11.765], [2.52, 8.545, 5.395], [4.003, 4.582, 9.814], [1.077, 5.396, 6.695], [4.442, 0.183, 9.321], [9.558, 6.74, 7.927], [8.636, 4.002, 6.809], [9.377, 1.045, 9.225], [2.713, 7.848, 11.492], [3.071, 0.876, 6.101], [10.462, 2.067, 8.568], [3.389, 9.274, 11.91], [10.163, 9.683, 13.357], [7.732, 6.663, 9.929], [5.711, 10.341, 12.279], [0.241, 4.138, 10.736], [10.278, 9.571, 10.748], [10.368, 8.671, 12.107], [6.346, 9.394, 11.092], [1.106, 8.886, 6.112], [1.252, 7.847, 12.206], [4.436, 5.568, 5.713], [0.708, 10.421, 5.652], [0.58, 2.832, 9.859], [4.964, 9.688, 5.712], [10.241, 6.297, 6.507], [1.336, 2.779, 5.609], [9.174, 0.491, 13.504], [3.269, 4.913, 11.257], [8.886, 0.97, 11.949], [4.156, 0.226, 11.969], [9.081, 0.168, 10.547], [3.513, 6.446, 11.803], [9.668, 5.027, 9.936], [2.011, 4.146, 6.241], [7.685, 9.897, 10.355], [1.316, 8.785, 7.739], [4.153, 4.334, 8.193], [3.325, 1.199, 12.928], [5.995, 3.208, 6.184], [0.04, 7.7, 5.729], [4.352, 5.691, 7.334], [1.652, 4.84, 11.058], [1.174, 8.387, 16.229], [7.597, 3.036, 6.078], [9.241, 5.176, 5.84], [2.897, 10.269, 9.136], [3.168, 2.701, 13.483], [7.756, 6.871, 11.557], [9.753, 3.099, 7.55], [9.158, 7.582, 12.118], [5.626, 4.54, 5.319], [3.855, 8.33, 7.634], [4.02, 8.399, 6.004], [4.667, 7.1, 5.268], [5.421, 1.825, 5.58], [1.115, 1.322, 7.76], [5.28, 9.387, 9.856], [2.792, 3.655, 7.595], [5.012, 0.698, 7.93], [2.661, 8.774, 8.656], [3.067, 4.83, 5.199], [3.724, 3.834, 12.437], [8.626, 5.834, 8.895], [2.311, 0.351, 21.09], [9.359, 3.112, 20.575], [2.266, 2.073, 24.799], [4.492, 5.119, 16.086], [3.619, 8.898, 20.645], [4.015, 6.989, 19.956], [7.516, 8.47, 24.372], [2.264, 5.884, 23.277], [0.515, 8.471, 24.375], [0.516, 3.22, 24.374], [7.516, 6.997, 22.984], [9.247, 0.445, 21.106], [0.515, 9.722, 22.79], [0.558, 0.484, 19.117], [0.516, 1.749, 22.985], [5.767, 7.325, 24.798], [0.516, 4.472, 22.792], [5.999, 6.964, 19.51], [9.263, 9.764, 24.746], [9.094, 8.258, 16.06], [2.128, 5.574, 21.182], [9.365, 8.392, 20.849], [9.264, 2.073, 24.798], [9.326, 2.825, 17.428], [4.016, 8.47, 24.376], [7.514, 1.748, 22.984], [3.192, 8.9, 17.038], [5.765, 5.884, 23.276], [7.652, 5.526, 19.293], [2.579, 3.156, 20.599], [5.846, 5.651, 21.114], [5.771, 8.732, 20.58], [2.265, 7.324, 24.801], [0.122, 5.334, 18.99], [5.764, 0.635, 23.274], [9.265, 7.323, 24.8], [5.529, 3.238, 20.978], [5.095, 8.931, 16.971], [4.013, 4.47, 22.793], [0.502, 9.666, 20.703], [7.515, 9.721, 22.788], [0.205, 4.237, 17.301], [4.013, 9.72, 22.791], [7.124, 2.464, 19.46], [2.263, 9.765, 24.749], [2.265, 0.635, 23.275], [0.516, 6.998, 22.985], [9.265, 0.635, 23.273], [5.765, 2.074, 24.799], [5.765, 4.516, 24.751], [10.357, 8.002, 18.282], [9.322, 5.578, 21.209], [7.515, 3.22, 24.375], [4.016, 1.748, 22.986], [0.893, 2.959, 18.866], [4.015, 6.996, 22.988], [7.513, 4.471, 22.791], [2.262, 4.515, 24.751], [7.603, 4.185, 20.731], [9.266, 5.884, 23.276], [7.674, 9.624, 20.477], [2.99, 1.891, 17.332], [6.184, 6.929, 15.18], [2.432, 1.536, 19.296], [3.866, 4.817, 20.624], [9.265, 4.513, 24.748], [1.809, 8.226, 20.862], [9.366, 1.69, 19.073], [5.766, 9.766, 24.748], [0.671, 4.196, 20.623], [9.244, 6.835, 19.567], [4.015, 3.219, 24.376], [3.841, 1.386, 16.152], [0.073, 3.22, 13.667], [3.072, 6.81, 17.272], [6.164, 0.748, 21.044], [2.151, 4.538, 16.694], [5.318, 1.233, 16.388], [3.83, 4.716, 18.534], [10.27, 6.193, 16.511], [8.012, 0.252, 14.531], [1.608, 3.157, 13.636], [10.118, 4.173, 14.743], [3.679, 2.517, 15.016], [10.127, 3.687, 12.242], [7.658, 8.065, 19.06], [7.047, 4.817, 16.037], [8.428, 6.13, 14.613], [7.029, 9.975, 16.52], [8.061, 0.14, 18.725], [3.355, 5.324, 17.203], [3.098, 9.741, 18.837], [5.839, 6.412, 17.617], [5.943, 5.842, 16.215], [3.165, 0.048, 15.748], [4.61, 1.597, 19.322], [10.385, 7.768, 16.748], [5.808, 1.957, 20.144]]}, "structure_after_r2SCAN": {"cell_angstrom": [10.5, 10.5, 30.0], "elements": "O O O O O Si O Si O O O O Si O Si O Si O Si O O O O Si O Si Si Si O Si O O O Si O Si Si O Si Si O O Si O O Si O Si O O O O O O O Si Si O O O O Si O O O O O O Si O O Si O O O O Hf O Hf Hf Hf Hf O O O O O O O Hf O O O O O O Hf O Hf Hf O O O O O O Hf O O O O Hf O Hf O O O Hf O Hf O O O O Hf O O O O O Hf Hf Hf O O Hf Hf O O Hf O Hf Hf Hf P P O O O O O O O O O O O O O Pr Pr O P O O P O O P P", "tags": "11101000101010011001111111101001000111111101001000110011101000000100001011211122222121222121112122121111212211212121222222112212221211111211211211111111111111111111111111", "positions_angstrom": [[4.344, 1.175, 10.59], [2.491, 7.778, 9.884], [7.807, 5.717, 12.467], [7.817, 4.798, 7.965], [10.191, 2.049, 14.001], [1.522, 1.25, 6.215], [5.402, 3.393, 7.708], [4.64, 0.647, 6.346], [6.573, 7.994, 11.76], [2.52, 8.545, 5.395], [4.076, 4.663, 9.776], [1.077, 5.396, 6.695], [4.466, 0.184, 9.328], [9.558, 6.74, 7.927], [8.636, 4.002, 6.809], [9.336, 1.059, 9.142], [2.703, 7.893, 11.486], [3.071, 0.876, 6.101], [10.462, 2.067, 8.568], [3.361, 9.324, 11.88], [10.327, 9.934, 13.246], [7.786, 6.749, 9.902], [5.655, 10.374, 12.325], [0.302, 4.184, 10.669], [10.307, 9.645, 10.662], [10.417, 8.83, 12.067], [6.345, 9.455, 11.154], [1.106, 8.886, 6.112], [1.236, 7.904, 12.189], [4.436, 5.568, 5.713], [0.708, 10.421, 5.652], [0.589, 2.828, 9.851], [4.964, 9.688, 5.712], [10.241, 6.297, 6.507], [1.336, 2.779, 5.609], [9.329, 0.741, 13.394], [3.301, 5.007, 11.175], [9.107, 1.213, 11.833], [4.117, 0.275, 11.966], [9.121, 0.265, 10.522], [3.521, 6.509, 11.798], [9.674, 5.027, 9.908], [2.011, 4.146, 6.241], [7.701, 10.026, 10.515], [1.316, 8.785, 7.739], [4.153, 4.334, 8.193], [3.22, 1.278, 12.833], [5.995, 3.208, 6.184], [0.04, 7.7, 5.729], [4.352, 5.691, 7.334], [1.704, 4.937, 10.876], [1.517, 9.008, 15.818], [7.597, 3.036, 6.078], [9.241, 5.176, 5.84], [2.923, 10.261, 9.142], [3.291, 2.8, 13.355], [7.809, 6.97, 11.525], [9.753, 3.099, 7.55], [9.147, 7.803, 12.145], [5.626, 4.54, 5.319], [3.855, 8.33, 7.634], [4.02, 8.399, 6.004], [4.667, 7.1, 5.268], [5.421, 1.825, 5.58], [1.115, 1.322, 7.76], [5.339, 9.419, 9.867], [2.792, 3.655, 7.595], [5.012, 0.698, 7.93], [2.661, 8.774, 8.656], [3.067, 4.83, 5.199], [3.777, 3.897, 12.273], [8.626, 5.834, 8.895], [2.548, 1.156, 20.652], [9.586, 3.942, 20.151], [2.504, 2.931, 24.337], [4.706, 5.435, 15.62], [3.897, 9.627, 20.286], [4.205, 7.773, 19.385], [7.753, 9.328, 23.91], [2.502, 6.742, 22.815], [0.753, 9.33, 23.912], [0.753, 4.078, 23.912], [7.753, 7.855, 22.522], [9.487, 1.255, 20.665], [0.752, 10.58, 22.328], [0.794, 1.216, 18.685], [0.754, 2.607, 22.522], [6.004, 8.183, 24.336], [0.754, 5.33, 22.329], [6.198, 7.814, 18.847], [9.501, 10.622, 24.283], [9.39, 8.807, 15.711], [2.38, 6.376, 20.716], [9.598, 9.195, 20.374], [9.502, 2.931, 24.336], [9.509, 3.569, 17.089], [4.254, 9.328, 23.913], [7.752, 2.606, 22.522], [3.53, 9.263, 16.888], [6.002, 6.742, 22.814], [7.95, 6.357, 18.812], [2.798, 3.931, 20.225], [6.067, 6.498, 20.589], [6.04, 9.469, 20.177], [2.502, 8.182, 24.338], [0.357, 6.05, 18.569], [6.002, 1.493, 22.812], [9.503, 8.181, 24.337], [5.772, 4.053, 20.562], [5.471, 9.103, 17.221], [4.251, 5.328, 22.331], [0.76, 10.427, 20.272], [7.752, 10.579, 22.326], [0.454, 4.865, 16.926], [4.251, 10.578, 22.329], [7.352, 3.278, 19.027], [2.5, 10.623, 24.286], [2.502, 1.493, 22.813], [0.753, 7.856, 22.523], [9.503, 1.494, 22.811], [6.003, 2.932, 24.337], [6.002, 5.374, 24.288], [10.727, 8.638, 17.851], [9.544, 6.408, 20.771], [7.753, 4.078, 23.912], [4.253, 2.606, 22.523], [1.155, 3.667, 18.465], [4.252, 7.855, 22.526], [7.75, 5.329, 22.329], [2.5, 5.373, 24.289], [7.818, 5.04, 20.265], [9.503, 6.742, 22.813], [7.899, 10.395, 20.073], [3.247, 2.265, 16.898], [6.487, 7.319, 15.025], [2.682, 2.285, 18.903], [4.108, 5.606, 20.152], [9.502, 5.372, 24.286], [2.079, 9.014, 20.538], [9.598, 2.444, 18.722], [6.003, 10.624, 24.285], [0.938, 4.965, 20.214], [9.509, 7.596, 19.126], [4.253, 4.078, 23.913], [4.275, 1.685, 15.933], [0.246, 3.43, 13.653], [3.304, 7.221, 16.665], [6.394, 1.556, 20.597], [2.356, 4.946, 16.136], [5.711, 1.594, 16.336], [3.864, 5.21, 18.093], [10.649, 6.805, 16.049], [8.093, 0.486, 14.311], [1.775, 3.283, 13.721], [10.329, 4.512, 14.613], [4.196, 2.674, 14.677], [10.318, 3.81, 12.212], [7.928, 8.875, 18.522], [7.243, 5.068, 15.624], [8.685, 6.492, 14.443], [7.381, 10.328, 16.421], [8.286, 0.913, 18.336], [3.542, 5.725, 16.689], [3.346, 10.405, 18.486], [5.998, 6.473, 17.339], [6.165, 6.095, 15.887], [3.773, 0.262, 15.531], [4.826, 2.432, 18.918], [10.737, 8.375, 16.323], [6.045, 2.781, 19.715]]}, "notes_on_the_results": {"known_limit": "Where our DFT code holds a lanthanide's 4f shell in the core, it uses pslibrary's PAW files with an added f projector. That projector was set by agreement with VASP, so a repeat in VASP isn't wholly independent. "}, "run_times": ["melt and quench of 2 cells with the learned potential PET-MAD, 64 runs (170 atoms): 2,153 to 7,219 s each on 4 vCPUs (AMD EPYC, Intel Xeon).", "r²SCAN relaxation in our DFT code, 128 runs (170 atoms): 154 to 1,458 s each on 16 vCPUs (AMD EPYC, Intel Xeon).", "HSE06 single point in our DFT code, 4 runs (170 atoms): 589 to 889 s each on 16 vCPUs (AMD EPYC, Intel Xeon)."]}